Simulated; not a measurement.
{"formula": "Sr5Ge2P6", "space_group": "Pbam", "property": "surface energy and band edges", "of": {"face": "(0 1 0)", "termination": "Sr, with P at 1.04 Å beneath it as cut"}, "method": {"name": "r²SCAN+rVV10 on a slab, with HSE06 for the band edges that are marked so", "program": "dft", "known_error": "In our tests on ten faces, ionisation energies were on average 0.4 eV off in HSE06 and 0.8 in r²SCAN, and up to 1.1 and 1.7 too low (MgO), and seven faces' affinities 0.3 and 0.4 eV off on average, and up to 0.9 and 1.2; the surface energy is untested."}, "notes": ["The cut isn't flat, but goes round some atoms.", "The cut breaks 16.6 Sr–P (3.13 to 3.33 Å) bonds per nm², for the two new faces together.", "The slab is bare and stoichiometric. A learned potential (PET-OMat) chose its cut and starting positions, from which r²SCAN+rVV10 relaxed it, with its middle held. A reconstruction may have been missed."], "caution": "The crystal's structure or ground state is in some doubt; see the notes after the results.", "values": {"surface_energy_J_per_m2": 0.88, "ionisation_energy_eV": 2.08, "electron_affinity_eV": 1.81, "ionisation_energy_hse06_eV": 2.15, "electron_affinity_hse06_eV": 1.5, "gap_at_face_eV": 0.27, "tensile_surface_stress_averaged_over_directions_N_per_m": -0.2, "outer_atoms_move_out_from_slab_middle_A": {"Sr": -0.08}}, "structure": {"cell": {"a": 12.019, "b": 13.649, "c": 4.008}, "sites": [["Sr", "2a", 0, 0, 0], ["Sr", "4g", 0.1203, 0.2383, 0], ["Sr", "4g", 0.1252, 0.571, 0], ["Ge", "4h", 0.2194, 0.9002, 0.5], ["P", "4g", 0.1417, 0.8148, 0], ["P", "4h", 0.0867, 0.397, 0.5], ["P", "4h", 0.1754, 0.0689, 0.5]], "relaxed_in": "r²SCAN+rVV10", "starting_structure": "a guess, made by putting other elements into another crystal's structure, and relaxing or resizing it with learned potentials", "slab": {"atoms": 52, "thickness_A": 27.3, "surface_cell": {"a": 4.01, "b": 12.02, "gamma": 90.0}}}, "ground_state": {"method": "r²SCAN+rVV10", "program": "dft", "energy_above_hull_meV_per_atom": 48, "magnetic_order": "none"}, "notes_on_the_results": {"notes": ["The remaining notes are on the crystal's structure and ground state.", "In r²SCAN+rVV10, a gap as narrow as this crystal's is often half the real one, or less."]}, "run_times": {"this_property": ["The learned potential PET-OMat, first guess at the structure, which DFT may not use (26 atoms): 16 s on 4 vCPUs (AMD EPYC).", "The learned potential PET-OMat, screening and relaxations of candidate slabs, 3 runs (at most 128 atoms): from 52 s (1 face) to 7.6 min (14 faces) on 16 vCPUs (Intel Xeon), summing to 9.8 min.", "r²SCAN+rVV10 relaxation in a fixed cell, 7 runs (cell with vacuum): from 17 s (26 atoms, 12 k-points, 6 steps) to 1.9 min (52 atoms, 12 k-points, 5 steps) on 16 vCPUs, summing to 8.0 min.", "r²SCAN+rVV10 single point, 11 runs: from 10 s (26 atoms, 63 k-points) to 4.6 min (78 atoms, 42 k-points, cell with vacuum) on 16 vCPUs, summing to 16 min.", "r²SCAN+rVV10 single point (26 atoms, 8 k-points, cell with vacuum): 50 s on 4 vCPUs (Intel Xeon).", "r²SCAN+rVV10 single point with band energies, 4 runs: from 12 s (26 atoms, 32 k-points, bands at 1 k-point) to 7.0 min (78 atoms, 42 k-points, bands at 15 k-points, cell with vacuum) on 16 vCPUs (Intel Xeon), summing to 16 min.", "r²SCAN+rVV10 single point with band energies (26 atoms, 24 k-points, bands at 1 k-point): 33 s on 4 vCPUs (Intel Xeon).", "HSE06 single point with band energies, 2 runs (26 atoms, 24 k-points): 31 s (bands at 1 k-point) and 42 s (bands at 4 k-points) on 32 vCPUs.", "HSE06 single point, 3 runs (cell with vacuum): from 1.9 min (26 atoms, 8 k-points) to 9.2 min (52 atoms, 10 k-points) on 16 vCPUs (Intel Xeon), summing to 14 min.", "Together these used 18 vCPU-hours.", "These runs were for 3 cuts of its faces together."]}}